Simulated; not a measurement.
{"formula": "UNb2O6", "space_group": "C2/m", "property": "Bader charges", "method": {"name": "r²SCAN+U (U = 1 eV on uranium), with Bader's analysis of the density", "program": "our DFT code", "known_error": "In our tests on over 100 crystals, our DFT code's and VASP's mean charges of an element differed by 0.01 e in the median, and by about 0.3 e at most, in perchlorates, where our DFT code's match a calculation with all the electrons."}, "notes": ["A Bader charge is not an oxidation state: in a salt it's usually smaller, and in an alloy it also counts how the atoms share the space.", "Our own script averages the atoms' charges, and gives any maximum of the density on a bond between two like atoms of a non-metal or metalloid to those atoms.", "The values leave out spin–orbit coupling.", "The remaining notes are on the crystal's structure and ground state.", "The ground state's moments on uranium are the spins alone, without the orbital moments that spin–orbit coupling brings. The real moments on uranium, and their order, may be quite different, or they may vanish.", "An order of f orbitals can distort a crystal far more here than it really does.", "In our tests on UO₂, CeO₂ and CeF₃, the gap in r²SCAN+U was about 1 to 3 eV too narrow (against the measured gaps in Chen and Kaltsoyannis, J. Phys. Chem. C 126, 11426, 2022; Lukens et al., Chemical Science, 2023; and Itoh et al., Journal of Luminescence, 2009).", "r²SCAN+U can choose the wrong magnetic order, or give one to a crystal that really has none."], "values": {"mean_charges_e": {"U": 2.7, "Nb": 2.43, "O": -1.26}, "mean_basin_volumes_Å3": {"U": 17.3, "Nb": 10.1, "O": 13.6}}, "structure": {"cell": {"a": 5.279, "b": 8.89, "c": 5.081, "beta": 91.86}, "sites": [["U", "2a", 0, 0, 0], ["Nb", "4h", 0, 0.3503, 0.5], ["O", "4i", 0.3398, 0, 0.7523], ["O", "8j", 0.1873, 0.1753, 0.2822]], "relaxed_in": "r²SCAN+U (U = 1 eV on uranium)", "starting_structure": "a guess, made by putting other elements into another crystal's structure, and relaxing or resizing it with learned potentials"}, "ground_state": {"method": "r²SCAN+U", "program": "our DFT code", "energy_above_hull_meV_per_atom": 43, "magnetic_order": "antiferromagnetic"}, "notes_on_the_results": {"notes": ["The remaining notes are on the crystal's structure and ground state.", "The crystal's relaxation began in space group P-31m with 9 atoms in the primitive cell, and didn't keep that symmetry."]}, "run_times": {"this_property": ["Our DFT code, r²SCAN+U single point with Bader charges (18 atoms, 180 k-points, spin-polarised): 41 s on 16 vCPUs (Intel Xeon)."]}}